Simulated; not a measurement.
{"material": "amorphous SiO₂/largely crystalline HfO₂ with an oxide layer of 75% Ge and 25% Pa", "family": "dipole layers between amorphous silica and largely crystalline hafnia", "design": {"dopant": "Pa", "codopant": "Ge", "share": 75}, "added_cations_1e14_per_cm2": {"Ge": 5.44, "Pa": 1.81}, "method": "Learned potentials made this structure. NEP89 quenched the two films, and PET-MAD relaxed them, and then, with every mass set to 25 u, melted the middle of the stack at 5000 K, held it at 3200 K for 4.5 ps, cooled it to 1400 K in 9 ps and then to 100 K, and relaxed it. r²SCAN at 500 eV (PAW, Γ point, dipole correction) then relaxed it for up to 12 steps, towards 0.12 eV/Å. Atoms tagged 0 stayed where the potentials put them, and those tagged 2 moved as one body. The undoped stacks' and crystalline oxides' values were calculated beforehand in the DFT code, with the same PAW files. A threshold shift is the vacuum step of a blank, which is the same stack with a layer of HfO₂, less this stack's.", "check_against_measurements": "This method missed its check: for six elements, differences between mean shifts were 0.32 V off, where 0.25 was allowed and predicting no change gives 0.44. That supports a large change's direction, and not its size. The other quantities are unchecked. No measured shift was compared for Ge. No measured shift was compared for Pa.", "limits": "There is no silicon channel, gate metal or fixed charge, and the layer was put at the interface by hand. The potentials have no explicit long-range electrostatics. PET-MAD's energies favour large dipoles more than r²SCAN's do, so it probably exaggerates differences between layers. The slab's free faces can set its gap. The melt's height is fixed by an assumed volume for each oxide, which the added thickness mostly repeats.", "note": "This is one small glass. Its step scatters from glass to glass by 0.6 to 1.2 V, depending on the layer, so only the mean of many is a prediction. A state's shares are as the DFT code divides it among the atoms, and another division would give other shares.", "zero_of_the_shifts": "The blank only adds HfO₂ to HfO₂, which should shift nothing, yet its vacuum step lies 0.26 ± 0.05 V from that of the stack with no layer, for an unknown cause. So the zero of these shifts is unsure by about that much, and those from the blank were mostly more negative than the measured ones. This layer's mean shift is negative from the blank and positive from the stack with no layer, so the calculation doesn't show which way it moves a threshold.", "threshold_shift_of_all_cells_V": {"mean": -0.126, "standard_error": 0.066, "cells": 125, "mean_from_the_stack_with_no_layer": 0.135}, "r2SCAN": {"vacuum_step_hafnia_less_silica_eV": -1.496, "slab_gap_eV": 2.606, "highest_filled_state_shares": {"Si": 0.0, "O": 0.94, "Hf": 0.05, "Ge": 0.0, "Pa": 0.0}, "lowest_empty_state_shares": {"Si": 0.0, "O": 0.13, "Hf": 0.01, "Ge": 0.0, "Pa": 0.86}, "threshold_shift_V": -0.809, "largest_force_left_eV_per_angstrom": 0.091, "dopants": {"Ge": {"effective_coordination_number": 3.95, "oxygen_bond_angstrom": 1.757, "share_of_its_oxygens_on_Si": 0.59, "share_of_its_oxygens_on_Hf": 0.23}, "Pa": {"effective_coordination_number": 5.38, "oxygen_bond_angstrom": 2.17, "share_of_its_oxygens_on_Si": 0.29, "share_of_its_oxygens_on_Hf": 0.71}}, "Si_O_Si_bridges": 39, "oxygens_on_one_Si": 18, "O_O_bonds": 0}, "structure_from_the_learned_potentials": {"cell_angstrom": [10.5, 10.5, 29.0], "elements": "Si O Si Si Si O O Si O O Si O O O O O Si O Si O O O O Si O Si Si O O O O Si O O O Si Si Si O O O Si Si Si Si O Si O O O O O O Si O O Si O O O O O O O O O Si O O Si O O Hf Hf O O O O Hf O Hf O O O O O O O Hf O O O O Hf Hf O O O Hf Hf O O Hf Hf O O O Hf O O O O O O O Hf Hf O Hf O O O O O O O O Hf O Hf O Hf Hf O O Hf O Hf O Hf O Hf Hf O Ge O Pa O O Ge O O O O O O O Ge Pa O O O Ge Ge O Ge O O O", "tags": "0001010000011000011101010110001101000011101101101010110000110100111010112122212111221112112122221221222122112211222122111122111212112112212211111111111111111111111111111", "positions_angstrom": [[4.517, 4.554, 6.012], [3.075, 4.313, 6.706], [4.161, 9.939, 6.03], [8.77, 8.875, 12.869], [8.043, 7.101, 6.095], [4.51, 0.718, 9.996], [4.951, 3.144, 5.356], [3.866, 0.668, 8.51], [1.1, 3.578, 8.373], [8.564, 9.489, 8.461], [5.426, 1.963, 6.373], [8.429, 0.63, 10.405], [8.128, 5.078, 14.092], [9.339, 2.092, 8.101], [1.422, 2.11, 6.265], [8.844, 5.83, 5.499], [1.598, 0.598, 6.846], [8.024, 10.338, 13.097], [4.838, 1.414, 11.44], [8.035, 7.625, 13.591], [9.036, 8.365, 6.157], [3.804, 5.506, 11.348], [6.899, 2.22, 6.939], [0.487, 10.26, 13.763], [2.257, 0.732, 8.324], [5.314, 6.088, 11.011], [9.085, 9.715, 9.977], [7.51, 6.721, 7.593], [4.508, 1.939, 7.727], [8.569, 0.456, 6.204], [3.635, 8.309, 13.032], [3.138, 9.805, 12.69], [5.689, 4.797, 7.119], [5.624, 7.553, 11.72], [2.621, 10.382, 5.81], [6.006, 6.187, 7.892], [9.541, 4.578, 6.214], [8.461, 1.982, 6.72], [6.404, 1.776, 11.735], [5.625, 6.152, 9.448], [0.2, 9.832, 9.802], [9.264, 9.726, 6.994], [2.651, 3.802, 15.221], [5.187, 7.899, 13.274], [1.624, 3.633, 6.82], [2.39, 9.941, 11.24], [1.01, 0.192, 10.882], [5.227, 0.574, 5.558], [10.136, 8.871, 13.809], [0.638, 4.596, 5.955], [9.323, 2.441, 12.363], [5.017, 7.252, 7.171], [7.965, 2.103, 14.946], [5.567, 10.072, 15.652], [9.304, 4.631, 7.848], [4.519, 5.859, 5.022], [5.155, 7.275, 5.544], [0.322, 10.137, 7.038], [8.835, 8.662, 11.231], [4.371, 0.347, 12.587], [6.736, 7.377, 5.16], [0.136, 0.168, 12.242], [4.384, 8.617, 5.123], [4.37, 9.854, 7.669], [9.787, 3.746, 10.277], [0.971, 1.791, 10.629], [0.1, 2.942, 11.425], [8.979, 3.137, 5.698], [5.436, 6.37, 13.934], [10.008, 3.449, 8.733], [3.894, 2.732, 11.475], [6.443, 5.071, 11.621], [3.624, 2.856, 22.458], [1.819, 6.364, 19.789], [8.867, 1.445, 21.973], [3.626, 1.483, 23.933], [1.876, 3.974, 22.156], [2.311, 10.057, 19.074], [0.125, 2.859, 22.454], [8.967, 10.282, 18.208], [5.511, 1.255, 19.881], [0.679, 0.129, 17.061], [5.372, 1.445, 21.972], [3.622, 6.743, 23.904], [6.953, 9.937, 16.561], [8.92, 7.878, 18.46], [7.268, 0.092, 20.035], [1.879, 9.23, 22.144], [5.355, 6.475, 19.891], [5.72, 9.006, 14.347], [7.124, 4.304, 23.977], [1.85, 4.929, 18.164], [3.621, 4.301, 23.978], [0.127, 8.113, 22.425], [5.372, 5.452, 23.542], [8.873, 3.97, 22.162], [7.174, 2.634, 20.309], [3.63, 9.539, 23.963], [8.877, 0.189, 23.55], [0.254, 9.096, 18.726], [5.372, 3.971, 22.166], [0.126, 4.304, 23.971], [7.127, 8.11, 22.429], [3.593, 3.784, 18.566], [0.123, 6.743, 23.896], [5.37, 6.698, 21.95], [3.582, 2.346, 20.288], [8.891, 6.359, 19.793], [5.381, 9.228, 22.147], [1.876, 6.703, 21.946], [5.115, 10.055, 18.966], [2.085, 10.139, 13.878], [7.121, 1.485, 23.934], [0.128, 9.541, 23.963], [0.126, 1.484, 23.924], [8.912, 1.307, 19.845], [3.628, 8.111, 22.426], [7.121, 6.744, 23.905], [7.094, 3.859, 18.514], [0.093, 5.413, 19.945], [5.3, 5.083, 18.308], [6.561, 3.948, 16.415], [8.868, 6.7, 21.947], [7.131, 9.54, 23.968], [7.116, 5.311, 20.001], [3.577, 5.19, 20.053], [3.634, 7.112, 16.626], [1.876, 5.452, 23.535], [10.46, 2.728, 16.831], [7.122, 2.857, 22.459], [0.1, 2.527, 20.267], [7.136, 9.093, 18.646], [8.874, 5.451, 23.537], [5.586, 7.663, 18.188], [7.03, 7.859, 20.312], [5.379, 0.189, 23.551], [1.88, 1.447, 21.971], [0.145, 4.828, 17.067], [8.876, 9.228, 22.145], [1.88, 0.189, 23.548], [2.288, 2.175, 18.11], [1.72, 1.276, 19.918], [3.643, 8.77, 18.157], [3.688, 7.778, 20.151], [6.334, 2.665, 15.245], [1.285, 4.561, 15.462], [5.206, 6.039, 16.311], [4.24, 9.692, 16.457], [3.296, 4.273, 13.814], [6.586, 5.009, 13.332], [8.19, 2.154, 18.031], [5.795, 3.552, 13.834], [7.148, 6.835, 16.091], [0.208, 7.893, 20.353], [9.928, 6.368, 15.9], [1.706, 7.723, 18.243], [3.776, 4.134, 16.38], [8.061, 1.233, 11.994], [8.933, 0.951, 16.362], [5.442, 1.166, 15.241], [2.409, 2.165, 15.308], [1.27, 3.903, 12.048], [3.034, 4.099, 12.114], [8.495, 6.576, 14.999], [10.393, 0.848, 14.755], [1.414, 1.67, 16.649], [5.335, 2.568, 18.408], [8.796, 4.917, 18.089], [0.043, 0.057, 20.107]]}, "structure_after_r2SCAN": {"cell_angstrom": [10.5, 10.5, 29.0], "elements": "Si O Si Si Si O O Si O O Si O O O O O Si O Si O O O O Si O Si Si O O O O Si O O O Si Si Si O O O Si Si Si Si O Si O O O O O O Si O O Si O O O O O O O O O Si O O Si O O Hf Hf O O O O Hf O Hf O O O O O O O Hf O O O O Hf Hf O O O Hf Hf O O Hf Hf O O O Hf O O O O O O O Hf Hf O Hf O O O O O O O O Hf O Hf O Hf Hf O O Hf O Hf O Hf O Hf Hf O Ge O Pa O O Ge O O O O O O O Ge Pa O O O Ge Ge O Ge O O O", "tags": "0001010000011000011101010110001101000011101101101010110000110100111010112122212111221112112122221221222122112211222122111122111212112112212211111111111111111111111111111", "positions_angstrom": [[4.517, 4.554, 6.012], [3.075, 4.313, 6.706], [4.161, 9.939, 6.03], [8.664, 8.718, 12.842], [8.043, 7.101, 6.095], [4.477, 0.683, 10.008], [4.951, 3.144, 5.356], [3.866, 0.668, 8.51], [1.1, 3.578, 8.373], [8.564, 9.489, 8.461], [5.426, 1.963, 6.373], [8.376, 0.544, 10.439], [7.93, 4.935, 14.111], [9.339, 2.092, 8.101], [1.422, 2.11, 6.265], [8.844, 5.83, 5.499], [1.598, 0.598, 6.846], [7.953, 10.194, 13.098], [4.768, 1.316, 11.488], [7.902, 7.528, 13.642], [9.036, 8.365, 6.157], [3.713, 5.381, 11.35], [6.899, 2.22, 6.939], [0.389, 10.084, 13.77], [2.257, 0.732, 8.324], [5.227, 5.97, 11.009], [9.025, 9.633, 9.997], [7.51, 6.721, 7.593], [4.508, 1.939, 7.727], [8.569, 0.456, 6.204], [3.502, 8.179, 13.008], [3.049, 9.701, 12.704], [5.689, 4.797, 7.119], [5.535, 7.407, 11.775], [2.621, 10.382, 5.81], [6.006, 6.187, 7.892], [9.541, 4.578, 6.214], [8.461, 1.982, 6.72], [6.332, 1.664, 11.795], [5.597, 6.103, 9.454], [0.142, 9.724, 9.875], [9.264, 9.726, 6.994], [2.45, 3.654, 15.261], [5.034, 7.736, 13.312], [1.624, 3.633, 6.82], [2.314, 9.902, 11.262], [0.927, 0.141, 10.921], [5.227, 0.574, 5.558], [10.101, 8.663, 13.654], [0.638, 4.596, 5.955], [9.211, 2.377, 12.359], [5.017, 7.252, 7.171], [7.716, 1.832, 15.07], [5.343, 9.896, 15.714], [9.304, 4.631, 7.848], [4.519, 5.859, 5.022], [5.155, 7.275, 5.544], [0.322, 10.137, 7.038], [8.706, 8.542, 11.202], [4.311, 0.21, 12.606], [6.736, 7.377, 5.16], [0.072, 0.164, 12.298], [4.384, 8.617, 5.123], [4.37, 9.854, 7.669], [9.744, 3.724, 10.275], [0.844, 1.724, 10.602], [-0.006, 2.872, 11.43], [8.979, 3.137, 5.698], [5.249, 6.209, 13.986], [10.008, 3.449, 8.733], [3.8, 2.614, 11.564], [6.304, 4.916, 11.649], [3.392, 2.552, 22.517], [1.589, 6.09, 19.844], [8.636, 1.141, 22.032], [3.395, 1.18, 23.992], [1.645, 3.67, 22.215], [2.076, 9.799, 19.125], [-0.106, 2.556, 22.512], [8.733, 10.021, 18.27], [5.275, 0.991, 19.936], [0.419, 0.012, 17.211], [5.141, 1.142, 22.031], [3.39, 6.44, 23.962], [6.726, 9.779, 16.627], [8.682, 7.625, 18.528], [7.033, -0.177, 20.09], [1.648, 8.927, 22.203], [5.13, 6.204, 19.948], [5.535, 8.848, 14.403], [6.893, 4.0, 24.036], [1.626, 4.675, 18.222], [3.39, 3.998, 24.037], [-0.104, 7.81, 22.483], [5.141, 5.148, 23.601], [8.641, 3.667, 22.22], [6.95, 2.352, 20.357], [3.399, 9.236, 24.021], [8.646, -0.114, 23.609], [0.017, 8.839, 18.807], [5.141, 3.668, 22.225], [-0.105, 4.0, 24.03], [6.896, 7.807, 22.488], [3.387, 3.542, 18.601], [-0.108, 6.44, 23.955], [5.138, 6.395, 22.009], [3.357, 2.067, 20.335], [8.66, 6.09, 19.852], [5.15, 8.925, 22.206], [1.645, 6.4, 22.005], [4.884, 9.78, 19.034], [1.993, 10.015, 13.897], [6.89, 1.182, 23.993], [-0.103, 9.238, 24.021], [-0.105, 1.181, 23.982], [8.69, 1.027, 19.916], [3.397, 7.808, 22.485], [6.89, 6.44, 23.964], [6.88, 3.604, 18.571], [-0.14, 5.14, 19.991], [5.088, 4.842, 18.358], [6.343, 3.741, 16.47], [8.637, 6.396, 22.006], [6.9, 9.237, 24.027], [6.889, 5.03, 20.068], [3.358, 4.919, 20.112], [3.405, 6.878, 16.692], [1.644, 5.148, 23.594], [10.23, 2.56, 16.832], [6.89, 2.554, 22.518], [-0.133, 2.251, 20.313], [6.908, 8.842, 18.703], [8.643, 5.148, 23.596], [5.369, 7.392, 18.214], [6.789, 7.587, 20.358], [5.148, -0.114, 23.61], [1.649, 1.144, 22.03], [-0.07, 4.646, 17.108], [8.645, 8.925, 22.204], [1.648, -0.114, 23.607], [2.08, 1.95, 18.15], [1.491, 1.024, 19.963], [3.403, 8.52, 18.214], [3.459, 7.506, 20.184], [6.098, 2.47, 15.294], [1.09, 4.428, 15.516], [5.012, 5.87, 16.407], [4.029, 9.463, 16.516], [3.125, 4.154, 13.873], [6.378, 4.84, 13.365], [8.031, 1.92, 18.091], [5.612, 3.369, 13.874], [6.939, 6.655, 16.107], [-0.025, 7.612, 20.405], [9.706, 6.212, 15.955], [1.453, 7.462, 18.294], [3.571, 3.935, 16.432], [7.988, 1.12, 12.03], [8.742, 0.716, 16.459], [5.166, 0.992, 15.319], [2.153, 2.023, 15.325], [1.177, 3.801, 12.072], [2.935, 3.995, 12.157], [8.295, 6.422, 15.021], [10.215, 0.522, 14.867], [1.187, 1.513, 16.687], [5.13, 2.305, 18.457], [8.568, 4.689, 18.133], [-0.179, -0.218, 20.193]]}, "run_times": ["melt and quench of 2 cells with the learned potential PET-MAD, 64 runs (169 atoms): 3,075 to 6,263 s each on 4 vCPUs (AMD EPYC, Intel Xeon).", "r²SCAN relaxation, 128 runs (169 atoms): 196 to 2,552 s each on 16 vCPUs (AMD EPYC, Intel Xeon).", "HSE06 single point, 4 runs (169 atoms): 433 to 587 s each on 16 vCPUs (AMD EPYC)."]}